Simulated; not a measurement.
{"formula": "SmRhIn", "space_group": "P-62m", "property": "surface energy and work function", "of": {"face": "(1 1 -2 1)", "terminations": ["2 Rh, with 2 Sm at 0.25 Å beneath it as cut", "RhIn, with Sm at 0.49 Å beneath it as cut"]}, "method": {"name": "r²SCAN on a slab", "program": "our DFT code", "known_error": "In our r²SCAN tests, work functions were 0.2 eV too low on average and up to 0.7 (37 faces of 16 crystals), and five elements' mean surface energies within 21% of measurement; compounds' are untested."}, "notes": ["The surface stress is rough: in our test on one face of a metal, it went from 0.8 to 1.9 N/m with the mesh and the thickness.", "The cut breaks 12.6 Sm–In (3.24 to 3.35 Å), 9.8 Sm–Rh (3.03 to 3.09 Å), 7.0 Rh–In (2.75 to 2.87 Å) and 2.8 In–In (3.30 Å) bonds per nm², for the two new faces together.", "The slab's two sides differ, so its energy and stress are their means, and any pair of numbers is in the order of the terminations.", "The slab is bare and stoichiometric. A learned potential (PET-OMat) chose its cut and starting positions, from which r²SCAN relaxed it, with its middle held. A reconstruction may have been missed, and no other thickness was tried.", "The remaining notes are on the crystal's structure and ground state.", "A real form can lie above another if it is made at high pressure or temperature. DFT can also misrank two forms, as r²SCAN puts rutile above anatase, and hcp Co above bcc.", "Sm is calculated as trivalent, with its 4f electrons held in the core, so their moment and levels are left out. Its PAW file is pslibrary's, regenerated with an added f projector that was set by agreement with VASP."], "caution": "The crystal's structure or ground state is in some doubt; see the notes after the results.", "values": {"mean_surface_energy_J_per_m2": 1.12, "work_function_eV": [3.54, 3.92], "mean_tensile_surface_stress_averaged_over_directions_N_per_m": 1.2, "outer_atoms_move_out_from_slab_middle_A": [{"Rh": -0.32}, {"In": 0.04, "Rh": -0.17}]}, "structure": {"cell": {"a": 7.541, "c": 3.983}, "sites": [["Sm", "3f", 0.4094, 0, 0], ["Rh", "1a", 0, 0, 0], ["Rh", "2d", "1/3", "2/3", 0.5], ["In", "3g", 0.7477, 0, 0.5]], "relaxed_in": "r²SCAN", "starting_structure": "a measured one from the Crystallography Open Database", "slab": {"atoms": 36, "thickness_A": 11.0, "surface_cell": {"a": 8.53, "b": 8.53, "gamma": 99.9}}}, "ground_state": {"method": "r²SCAN", "program": "our DFT code", "energy_above_hull_meV_per_atom": 6, "magnetic_order_without_4f_moments": "none"}, "notes_on_the_results": {"notes": ["The remaining notes are on the crystal's structure and ground state.", "The crystal lies 6 meV per atom above another structure of this formula, one built by analogy with a form of LuRhIn, in space group Pnma."]}, "run_times": {"this_property": ["The learned potential PET-OMat, first guess at the structure, which DFT may not use (9 atoms): 11 s on 4 vCPUs (AMD EPYC).", "The learned potential PET-OMat, screening and relaxations of candidate slabs, 3 runs (at most 112 atoms): from 23 s (1 face) to 4.3 min (10 faces) on 16 vCPUs, summing to 5.3 min.", "Our DFT code, r²SCAN relaxation in a fixed cell, 3 runs (cell with vacuum): from 27 s (27 atoms, 25 k-points, 4 steps) to 71 s (36 atoms, 25 k-points, 6 steps) on 16 vCPUs (AMD EPYC), summing to 2.1 min.", "Our DFT code, r²SCAN single point, 3 runs (cell with vacuum): from 31 s (27 atoms, 64 k-points) to 81 s (36 atoms, 49 k-points) on 16 vCPUs (AMD EPYC), summing to 2.5 min.", "Our DFT code, r²SCAN single point, 3 runs (9 atoms): from 33 s (1,088 k-points) to 2.2 min (1,176 k-points) on 4 vCPUs (AMD EPYC), summing to 4.6 min.", "Together these used 2.9 vCPU-hours.", "These runs were for 3 cuts of its faces together."]}}